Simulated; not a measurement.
{"formula": "Cs2Li2USe4", "space_group": "C2/m", "property": "Bader charges", "method": {"name": "r²SCAN+rVV10, with Bader's analysis of the density", "program": "our DFT code", "known_error": "In our tests on over 100 crystals, our DFT code's and VASP's mean charges of an element differed by 0.01 e in the median, and by about 0.3 e at most, in perchlorates, where our DFT code's match a calculation with all the electrons."}, "notes": ["Sites are numbered by element in the order of the structure's list, and are given only where an element's atoms differ by 0.05 e or more.", "A Bader charge is not an oxidation state: in a salt it's usually smaller, and in an alloy it also counts how the atoms share the space.", "Our own script averages the atoms' charges, and gives any maximum of the density on a bond between two like atoms of a non-metal or metalloid to those atoms.", "The values leave out spin–orbit coupling.", "The remaining notes are on the crystal's structure and ground state.", "A partly filled 5f shell has several states in r²SCAN, and a calculation can end in one that is up to 0.1 eV per atom above the lowest, with another gap and another ranking of the magnetic orders.", "The ground state's moments on uranium are the spins alone, without the orbital moments that spin–orbit coupling brings. The real moments on uranium, and their order, may be quite different, or they may vanish.", "r²SCAN puts the filled 5f levels of uranium too high and the empty ones too low, so the real gap may be much wider than r²SCAN's.", "With spin–orbit coupling a gap in r²SCAN+rVV10 is usually too narrow, so it needn't be nearer the real one than the gap without.", "r²SCAN+rVV10 can choose the wrong magnetic order, or give one to a crystal that really has none."], "caution": "The crystal's structure or ground state is in some doubt; see the notes after the results.", "structure": {"cell": {"a": 15.609, "b": 4.325, "c": 8.19, "beta": 108.76}, "sites": [["Cs", "4i", 0.1387, 0, 0.5627], ["Li", "4i", 0.3198, 0, 0.015], ["U", "2a", 0, 0, 0], ["Se", "4i", 0.1901, 0, 0.1521], ["Se", "4i", 0.483, 0, 0.2217]], "relaxed_in": "r²SCAN+rVV10", "starting_structure": "a calculated one from the Alexandria database"}, "values": {"mean_charges_e": {"Cs": 0.78, "Li": 0.87, "U": 1.99, "Se": -1.32}, "charges_of_unlike_sites_e": {"Se1": -1.4, "Se2": -1.25}, "mean_basin_volumes_Å3": {"Cs": 37.8, "Li": 3.7, "U": 21.1, "Se": 39.4}}, "ground_state": {"method": "r²SCAN+rVV10", "program": "our DFT code", "energy_above_hull_meV_per_atom": 0, "magnetic_order": "antiferromagnetic"}, "notes_on_the_results": {"notes": ["The remaining notes are on the crystal's structure and ground state.", "The ground state's band edges weren't searched for again with spin–orbit coupling, so its gap with that may be too wide."]}, "run_times": {"this_property": ["Our DFT code, r²SCAN+rVV10 single point with Bader charges, with its SCF unconverged (36 atoms, 48 k-points, spin-polarised): 21 min on 16 vCPUs (Intel Xeon).", "Our DFT code, r²SCAN+rVV10 single point with Bader charges (36 atoms, 48 k-points, spin-polarised): 38 min on 32 vCPUs (Intel Xeon).", "Together these used 26 vCPU-hours."]}}